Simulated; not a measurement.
{"formula": "Ba2NiPdN", "space_group": "P4/mmm", "property": "electric field gradients and quadrupole couplings", "method": {"name": "r²SCAN", "program": "our DFT code", "known_error": "In our tests on 74 crystals, 83 quadrupole couplings of various elements lay typically 10% from the measured ones, and within 25% four times in five, though small ones can be far off."}, "notes": ["The gradients are for atoms at rest. Vzz is the tensor's principal value of largest size. A coupling is the size of eQVzz/h, for the isotope's tabulated quadrupole moment Q (Stone, IAEA, INDC(NDS)-0833, 2021).", "The gradient at Ni is less sure than the known error says. In our repeats of gradients over 0.3 × 10²¹ V/m² that passed our other checks, our DFT code's and VASP's sizes differed by over a quarter at 17 of 48 sites of Ni and 12 of 44 of Ir, against 4% of all others."], "caution": "Some of these results are doubtful; see the notes after them.", "values": {"sites": {"Ba": {"Vzz_1e21_V_per_m2": -21.8, "asymmetry": 0.96, "isotope": "137Ba", "quadrupole_coupling_size_MHz": 124, "highest_NQR_line_MHz": 71.1}, "Ni": {"Vzz_1e21_V_per_m2": -2.87, "asymmetry": 0.0, "isotope": "61Ni", "quadrupole_coupling_size_MHz": 11.2, "highest_NQR_line_MHz": 5.61}, "Pd": {"Vzz_1e21_V_per_m2": null}, "N": {"Vzz_1e21_V_per_m2": -2.56, "asymmetry": 0.0, "Vzz_axis": "along c (towards a neighbouring Ni)", "isotope": "14N", "quadrupole_coupling_size_MHz": 1.26, "highest_NQR_line_MHz": 0.948}}}, "structure": {"cell": {"a": 5.707, "c": 3.529}, "sites": [["Ba", "2e", 0, 0.5, 0.5], ["Ni", "1a", 0, 0, 0], ["Pd", "1c", 0.5, 0.5, 0], ["N", "1b", 0, 0, 0.5]], "relaxed_in": "r²SCAN", "starting_structure": "a calculated one from the Alexandria database"}, "ground_state": {"method": "r²SCAN", "program": "our DFT code", "energy_above_hull_meV_per_atom": 52, "magnetic_order": "none"}, "notes_on_the_results": {"notes": ["In 10²¹ V/m², Vzz comes out as −6.56 (asymmetry 0.00) at Pd. That isn't given as a value, since it's what is left of large parts that cancel, on which our codes have disagreed.", "By Löwdin's projections, N's p orbital along the axis of Vzz holds 1.48 electrons, and the two across it 1.38 each on average. These counts move charge from anions to cations, so they compare only between sites with like neighbours, and to about 0.03 electron. In our tests an imbalance of under 0.2 electron followed the gradient poorly.", "At Ba and Ni, a coarser mesh of k-points may change the gradient by up to a quarter, or by 0.04 × 10²¹ V/m² where it is small.", "Where the asymmetry is near 1, Vzz's sign and axis say little."]}, "run_times": {"this_property": ["Our DFT code, r²SCAN single point with electric field gradients, 2 runs (5 atoms): 18 s (1,536 k-points) and 33 s (3,200 k-points) on 4 vCPUs (AMD EPYC).", "Our DFT code, r²SCAN single point (5 atoms, 720 k-points): 14 s on 4 vCPUs (AMD EPYC).", "Together these used 4.3 vCPU-minutes."]}}